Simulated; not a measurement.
{"material": "amorphous Si₆₀B₂₂Al₁₈ oxynitride with 41% N", "nominal_atomic_percent": {"Al": 7.22, "B": 8.82, "N": 24.56, "O": 35.34, "Si": 24.06}, "how_its_cells_were_made": "The learned potential PET-MAD-S 1.6 cooled 6 melts of about 99 atoms (starting temperature 3800 to 4400 K) at 100 to 120 K/ps, with its pressure corrected to DFT's, to 45% of their starting temperature, and then to 300 K in a few ps. VASP, in r²SCAN+rVV10 without spin, then relaxed each glass's atoms and volume at 0 K. Springs kept the hot anions from pairing. So fast a quench leaves more disorder than a real glass has, and the composition may really crystallise or unmix.", "caution": "Some of these results are doubtful; see the notes after them.", "cell": "Number 5 of 6. One cell's values scatter about the glass's.", "atoms_in_the_cell": {"Al": 7, "B": 9, "N": 24, "O": 34, "Si": 23}, "structure": {"method": "A learned potential's quench, last relaxed in r²SCAN+rVV10 by our DFT code.", "cubic_cell_side_angstrom": 10.52, "positions_angstrom": {"Al": [[4.38, 7.27, 3.28], [8.46, 1.32, 7.84], [1.45, 3.13, 8.8], [3.6, 2.07, 4.66], [10.33, 8.53, 3.21], [8.0, 4.16, 5.12], [8.48, 7.06, 9.46]], "B": [[5.49, 2.74, 2.89], [4.65, 1.05, 9.28], [6.56, 0.73, 1.95], [1.68, 9.94, 0.83], [10.02, 1.15, 5.25], [3.17, 6.78, 5.67], [9.19, 7.54, 1.23], [4.61, 4.62, 3.94], [5.91, 0.81, 4.42]], "N": [[6.93, 0.28, 7.43], [9.1, 1.45, 9.57], [4.39, 4.07, 0.25], [4.87, 2.07, 8.46], [1.21, 9.58, 3.7], [4.21, 6.5, 6.75], [6.65, 10.1, 4.64], [4.39, 3.36, 3.6], [5.79, 1.33, 3.04], [6.03, 7.95, 2.73], [1.69, 5.4, 0.3], [7.2, 3.59, 10.22], [9.1, 2.07, 1.46], [4.91, 5.83, 4.34], [10.52, 4.11, 2.6], [9.67, 6.47, 6.53], [10.35, 1.44, 3.87], [2.56, 9.06, 0.47], [5.27, 1.56, 5.52], [0.4, 4.58, 8.36], [7.97, 7.79, 0.49], [0.86, 2.85, 0.08], [3.28, 7.89, 4.7], [0.85, 0.43, 1.3]], "O": [[6.54, 4.65, 6.0], [7.69, 7.67, 8.11], [9.36, 6.22, 1.7], [3.7, 6.31, 1.91], [4.42, 0.13, 10.08], [8.64, 8.54, 3.66], [10.18, 8.41, 1.5], [5.32, 8.37, 0.23], [8.72, 1.04, 5.88], [8.27, 5.17, 8.36], [3.87, 8.6, 8.56], [1.96, 6.05, 5.75], [0.2, 6.79, 3.93], [2.95, 3.97, 8.52], [7.24, 2.71, 7.63], [6.87, 7.16, 5.79], [1.73, 1.47, 8.25], [2.55, 2.43, 5.97], [0.38, 0.89, 6.22], [3.98, 6.37, 9.71], [1.94, 6.84, 8.36], [0.94, 8.39, 5.95], [8.68, 9.01, 6.2], [8.18, 2.91, 3.93], [5.6, 4.61, 8.41], [10.16, 6.84, 9.58], [2.62, 1.32, 3.4], [9.26, 3.78, 6.33], [8.55, 5.44, 4.1], [7.33, 10.16, 2.11], [6.3, 3.57, 2.16], [2.67, 10.33, 6.05], [6.59, 1.31, 0.69], [6.23, 5.91, 0.87]], "Si": [[4.38, 3.73, 9.07], [5.91, 1.6, 7.08], [7.92, 2.11, 0.22], [0.82, 4.16, 1.08], [8.23, 7.52, 6.62], [6.41, 7.53, 1.1], [9.64, 4.94, 7.36], [7.16, 9.07, 3.33], [1.2, 0.63, 3.09], [3.43, 5.58, 0.51], [3.56, 7.02, 8.27], [9.45, 2.63, 3.01], [9.76, 5.61, 3.12], [0.56, 6.87, 5.62], [1.91, 1.15, 6.68], [5.68, 6.03, 5.88], [3.99, 9.02, 10.14], [7.64, 10.22, 6.0], [0.93, 5.95, 9.27], [6.03, 4.33, 0.77], [7.1, 4.07, 8.6], [10.33, 1.53, 0.37], [2.13, 9.11, 5.06]]}}, "density": {"method": "The volume that VASP's r²SCAN+rVV10 gave after the learned potential's quench.", "known_error": "It was 4% from the measured density (root mean square) in 45 oxide glasses and dense films.", "g_per_cm3": 2.58}, "thermal_conductivity": {"method": "Calculated by the harmonic theory of Allen and Feldman, in r²SCAN+rVV10 without spin, by our plane-wave PAW DFT code. That relaxed the cell's atoms again at its volume, to 0.003 eV/Å, and found its force constants by perturbation theory, at 500 eV and Γ. They were interpolated to 4×4×4 wavevectors, with the long-ranged forces of the Born charges. A mode's diffusivity sums its couplings to the others by the heat flux, and we gave that sum's delta function a Gaussian's standard deviation of 1.8 meV, which is four spacings of the lower half of the modes. The modes have Bose–Einstein statistics, and the structure is frozen at every temperature. Anharmonicity, the long free paths of sound waves, any electrons' heat and a film's interfaces are left out.", "known_error": "It usually reads low, and it failed its check on films. For about 55 bulk oxide glasses at room temperature, it gave a median 0.8 of the measured value, and 0.65 to 1.1 for eight in ten. About a quarter of those were measured as diffusivities, which we multiplied by our own heat capacities. For 19 oxide and nitride films the median was 0.8 too, but that range was 0.5 to 1.6, and it predicted the changes between one laboratory's films no better than assuming none. In–Zn and In–Ga–Zn oxides read 0.45 to 0.75, and no oxide of Hf or Zr could be checked. Other temperatures are nearly unchecked, and the cold values can be much lower still, as Si₃N₄'s was at 100 K.", "at_300_k_w_per_m_k": 1.0, "along_x_y_and_z_at_300_k_w_per_m_k": [1.02, 0.903, 1.09], "by_temperature_w_per_m_k": {"100 K": 0.416, "150 K": 0.632, "200 K": 0.793, "250 K": 0.913, "300 K": 1.0, "400 K": 1.13, "500 K": 1.2, "600 K": 1.25}}, "dielectric_response": {"method": "Perturbation theory in r²SCAN+rVV10 by our DFT code, on a shifted 2×2×2 mesh, with the ions' part from the harmonic modes at Γ. One soft mode can dominate that part in a cell.", "known_error": "These weren't themselves checked against measurements. In 356 oxide cells both constants were a median 2% above those of a method in VASP, whose static constant erred by about 25% against measured oxides. That one was 1.6 to 1.8 times too high for five of nine films with much La or Zr, and only 0.4 to 0.6 of the four highest measured constants, those of Nb₂O₅, SrTa₂O₆, LaLuO₃ and a bismuth borate.", "electronic_dielectric_constant": 2.98, "static_dielectric_constant": 5.98, "mean_born_charges_e": {"Al": 2.73, "B": 2.06, "N": -2.1, "O": -1.79, "Si": 3.2}}, "notes_on_the_results": {"caution": ["In this cell, as last relaxed in r²SCAN+rVV10 by our DFT code, boron has only two neighbours within 2 Å at 3 of 9 sites. The learned potential's fast quench often leaves such atoms, which a real glass needn't have. In r²SCAN+rVV10, cells with them typically have a harmonic mode at 1,800 to 2,100 cm⁻¹, which cells without them lack."]}, "run_times": ["r²SCAN+rVV10 relaxation, perturbation theory with a field and Allen–Feldman sums in our DFT code (97 atoms): 353 s on 16 vCPUs (AMD EPYC)."]}